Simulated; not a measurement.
{"material": "amorphous Sn₆₀Zn₂₇In₁₃ oxide", "family": "amorphous oxide semiconductors", "design": {"base": "Sn", "second": "In", "second_percent": 13, "third": "Zn", "third_percent": 27, "fourth": null, "fourth_percent": 0}, "nominal_atomic_percent": {"In": 4.88, "O": 62.48, "Sn": 22.51, "Zn": 10.13}, "method": "The learned potential PET-MAD-S 1.6 cooled 6 melts of about 100 atoms (starting temperature 3300 to 3900 K) at 72 to 85 K/ps, with its pressure corrected to DFT's, to 45% of their starting temperature, and then to 300 K in a few ps. r²SCAN+rVV10 then relaxed each glass's atoms and volume at 0 K. Springs kept the hot anions from pairing. So fast a quench leaves more disorder than a real glass has, and the composition may really crystallise or unmix. VASP then calculated the cells in r²SCAN+rVV10 at one k-point, without spin. A cell counts as relaxed if no force is over 0.15 eV/Å. A learned potential proposes how the ions follow a strain or a field, and directions in which it slides are pinned. That can leave one cell's modulus a fifth too high. The moduli are Voigt's averages, an upper bound. Neighbours are counted within 1.32 times the cation's usual distance to its three nearest anions, and their means are over the cations. The mean bond length averages each kind of bond's median. The formation energy is from the elements' crystals and molecules, whose runs had their own cutoff and k-meshes, with no correction. The electrons' responses are plain r²SCAN's. ε∞ is from our DFT code, by perturbation theory on a 3×3×3 mesh, with the cells as VASP had relaxed them. The ions' part of κ is VASP's, with Born charges from a finite field at one k-point. The spectrum is VASP's, of independent electrons on a 3×3×3 mesh, with the empty bands raised by HSE06's shift. Tauc's line is fitted where α is 30,000 to 200,000 per cm, and no gap is given where it ends well below the cells' lowest transitions. The index is at 633 nm, from our DFT code's ε∞, with that spectrum's dispersion.", "check_against_measurements": {"summary": "Against measurements on dense films and bulk glasses of oxides and oxynitrides, this method's mean error, and its root-mean-square error in a change, were: density 1% low and 5% (45 cases); Young's modulus 18% low and 21% (29 cases); index 1% high and 3% (34 cases); dielectric constant κ 3% low and 37% (76 cases); Tauc gap 13% low and 23% (31 cases, and 1 with no value). Over amorphous materials of all sorts, they were 1% high and 2% for 50 bond lengths, and 1% high and 13% for 53 coordination numbers. No formation energy or thermal conductivity was compared. Those cases had ε∞ from VASP's finite field at one k-point, so the index and κ with our DFT code's ε∞ haven't been compared with measurements.", "properties": {"density": {"bar": "met", "least_change_taken_as_resolved": "12%"}, "Young's modulus": {"bar": "missed, with an error in a change of 21% (23% among films), against a bar of 11% and 64% for predicting no change", "least_change_taken_as_resolved": "26%"}, "refractive index": {"bar": "missed, with an error in a change of 4.1% among films, against a bar of 3.5% and 19% for predicting no change", "least_change_taken_as_resolved": "7%"}, "dielectric constant κ": {"bar": "missed, with an error in a change of 37% (45% among films), against a bar of 15% and 90% for predicting no change", "least_change_taken_as_resolved": "57%"}, "mean bond length": {"bar": "missed, with an error in a change of 2.7% among films, against a bar of 2% and 22% for predicting no change", "least_change_taken_as_resolved": "4%"}, "mean coordination number": {"bar": "missed, with an error in a change of 13% (15% among films), against a bar of 10% and 69% for predicting no change", "least_change_taken_as_resolved": "17%"}}}, "density_g_per_cm3": {"mean": 6.47, "standard_error": 0.036, "cells": 6}, "youngs_modulus_gpa": {"mean": 129.106, "standard_error": 3.862, "cells": 6}, "refractive_index": {"mean": 2.139, "standard_error": 0.006, "cells": 4}, "static_dielectric_constant": {"mean": 14.514, "standard_error": 0.566, "cells": 4}, "tauc_gap_ev": {"mean": 2.121, "standard_error": 0.03, "cells": 4}, "mean_coordination": {"mean": 5.455, "standard_error": 0.06, "cells": 6}, "mean_bond_length_angstrom": {"mean": 2.068, "standard_error": 0.006, "cells": 6}, "formation_energy_ev_per_atom": {"mean": -1.723, "standard_error": 0.005, "cells": 6}, "reuss_lower_bound_on_youngs_modulus_gpa": 123.676, "neighbours": {"In": {"O": {"number": 5.733, "median_distance_angstrom": 2.164}}, "O": {"In": {"number": 0.461, "median_distance_angstrom": 2.164}, "Sn": {"number": 2.075, "median_distance_angstrom": 2.065}, "Zn": {"number": 0.74, "median_distance_angstrom": 2.015}}, "Sn": {"O": {"number": 5.776, "median_distance_angstrom": 2.065}}, "Zn": {"O": {"number": 4.6, "median_distance_angstrom": 2.015}}}, "spectrum": {"note": "Near and below the gap it includes the defect states that so fast a quench leaves.", "photon_energy_ev": [1.1, 1.6, 2.1, 2.6, 3.1, 3.6, 4.1, 4.6, 5.1], "epsilon_2": [0.0, 0.0, 0.02, 0.131, 0.361, 0.73, 1.012, 1.276, 1.421]}, "notes_on_the_results": {"remarks": ["HSE06's highest filled and lowest empty levels at Γ, which may be a defect's, lie 1.89, 2.04, 1.97, 2.21 eV apart in the cells. It puts the six levels on each side of the gap 1.17 eV further apart, on average, than r²SCAN does.", "Tauc's line is fitted to the cells' mean r²SCAN spectrum of independent electrons, raised by that much, where α is 30,000 to 200,000 cm⁻¹. α first reaches 10,000 cm⁻¹ at 2.70 eV and 100,000 cm⁻¹ at 4.25 eV.", "The cells' own indices are 2.139, 2.142, 2.122, 2.152, and those cells' mean density is 6.462 g/cm³."]}, "run_times": ["r²SCAN response to a field in our DFT code, 4 runs (96 to 101 atoms): 26 to 34 s each on one H100."]}